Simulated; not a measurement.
{"formula": "Pu2N2F7", "space_group": "Cmmm", "property": "electric field gradients and quadrupole couplings", "method": {"name": "r²SCAN+rVV10", "program": "dft", "known_error": "In our tests on 74 crystals, none a known magnet or with a U, 83 quadrupole couplings lay typically 10% from the measured ones, but small ones can be far off, and in four salts with nearly degenerate d orbitals Fe's Mössbauer splittings were mostly 1.6 to 3 times too large."}, "notes": ["The gradients are for atoms at rest. Vzz is the tensor's principal value of largest size. A coupling is the size of eQVzz/h, for the isotope's tabulated quadrupole moment Q (Stone, IAEA, INDC(NDS)-0833, 2021). A site's number counts its element's sites in the structure's order.", "Spin–orbit coupling is left out, which can move the gradients at and beside Pu. In our tests it moved some heavy elements' by next to nothing, and Bi's in Bi₂Se₃ by over half.", "The gradients are those of the magnetic state, whose order, uneven filling of the orbitals or slight distortion can give a site a gradient or an asymmetry that the structure's symmetry forbids. Where it makes a site's atoms differ, the largest is given. An NQR line leaves out the hyperfine field of that order, which would split it.", "The remaining notes are on the crystal's structure and ground state.", "A partly filled 5f shell has several states in r²SCAN, and a calculation can end in one that is up to 0.1 eV per atom above the lowest, with another gap and another ranking of the magnetic orders.", "r²SCAN puts the filled 5f levels of plutonium too high and the empty ones too low, so the real gap may be much wider than r²SCAN's, as it was by 1.5 to 2 eV in our tests of three dioxides.", "r²SCAN+rVV10 can choose the wrong magnetic order, or give one to a crystal that really has none."], "caution": "The crystal's structure or ground state is in some doubt; see the notes after the results.", "values": {"sites": {"Pu": {"Vzz_1e21_V_per_m2": null}, "N": {"Vzz_1e21_V_per_m2": -11.8, "asymmetry": 0.02, "Vzz_axis": "along a (towards a neighbouring N)", "isotope": "14N", "quadrupole_coupling_size_MHz": 5.84, "highest_NQR_line_MHz": 4.4}, "F1": {"Vzz_1e21_V_per_m2": 3.69, "asymmetry": 0.46}, "F2": {"Vzz_1e21_V_per_m2": 3.84, "asymmetry": 0.36}, "F3": {"Vzz_1e21_V_per_m2": 4.13, "asymmetry": 0.68}}}, "structure": {"cell": {"a": 7.461, "b": 8.353, "c": 6.227}, "sites": [["Pu", "4i", 0, 0.2767, 0], ["N", "4h", 0.0734, 0, 0.5], ["F", "2a", 0, 0, 0], ["F", "4l", 0, 0.5, 0.2075], ["F", "8m", 0.25, 0.25, 0.203]], "relaxed_in": "r²SCAN+rVV10", "starting_structure": "a calculated one from the Alexandria database"}, "ground_state": {"method": "r²SCAN+rVV10", "program": "dft", "energy_above_hull_meV_per_atom": null, "magnetic_order": "ferromagnetic", "kind_of_order_is_decided_in_this_method": false}, "notes_on_the_results": {"notes": ["In 10²¹ V/m², Vzz comes out as +20.9 (asymmetry 0.43) at Pu. That isn't given as a value, since the f shell may be partly filled, and this calculation can't be relied on for which of its orbitals are filled.", "By Löwdin's projections, N's p orbital along the axis of Vzz holds 1.34 electrons, and the two across it 0.98 each on average. These counts move charge from anions to cations, so they compare only between sites with like neighbours, and to about 0.03 electron. In our tests such counts followed large changes of a gradient, but not always those of about 10%.", "The remaining notes are on the crystal's structure and ground state.", "The ground state's moments on plutonium are the spins alone, without the orbital moments that spin–orbit coupling brings. The real moments on plutonium, and their order, may be quite different, or they may vanish.", "The magnetic order is undecided, since the lowest states are too close to rank with confidence.", "An order of the f orbitals strains the crystal by up to 2.0% and shifts atoms by up to 0.05 Å, which is averaged out in the structure that is given.", "The f electrons can settle in several states here, and a plain start needn't reach the lowest. So after a first relaxation and search of the magnetic orders, the DFT code searched for it, on coarse settings and with no symmetry imposed. The r²SCAN+rVV10 structure and order were then found again, starting from that search's orbitals, which may have less symmetry than the structure that is given. A lower state may still exist, as in a larger cell. The crystal isn't compared with competing phases, since their orbitals weren't searched in that way. The ground state wasn't run with spin–orbit coupling, since such a run can't be started from chosen orbitals here."]}, "run_times": {"this_property": ["r²SCAN+rVV10 single point with electric field gradients (22 atoms, 96 k-points, spin-polarised): 26 min on 4 vCPUs (Intel Xeon).", "r²SCAN+rVV10 single point (22 atoms, 96 k-points, spin-polarised): 22 min on 4 vCPUs (Intel Xeon).", "Together these used 3.2 vCPU-hours."]}}